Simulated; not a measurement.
{"formula": "Sr2Pt8P", "space_group": "Amm2", "property": "relaxed structure and formation energy", "method": {"name": "r²SCAN", "program": "our DFT code", "known_error": "On alloys and other crystals with few anions or none in our tests, it missed measured formation enthalpies by 0.05 eV per atom and volumes by 1.5% on average. Its competing phases and elements may have used any of our builds. Put on one zero, their energies agreed within 0.13 meV per atom in nine of ten, but about one magnetic run in fifty ended in another state."}, "notes": ["A learned potential took the relaxation's first steps, and DFT finished it. No distortion of lower symmetry was looked for, except any that an order of spins or orbitals brings, so the crystal may be unstable against one.", "The values with spin–orbit coupling rest on a further run, with no atom moved. All the others leave it out. In our tests on six compounds, our DFT code and VASP differed by 0.01 eV per atom on average in the coupling's effect on the formation energy.", "The hull is built from a list of measured and predicted phases of these elements, in the same method. Most of those were relaxed by a learned potential and then loosely by DFT, which in a few left the potential's cell as it was.", "In our tests the cohesive energies of 22 transition metals missed by 0.4 eV per atom on average, and a compound carries its elements' errors in proportion.", "The states at the Fermi level are averaged over about 0.1 eV.", "A label such as Pt1 counts that element's sites, in the structure's order.", "The formation energy is relative to fcc Sr (ferromagnetic in r²SCAN, unlike the real metal; the moments lower that metal by about 8 meV per Sr atom), fcc Pt and black P (measured enthalpies usually start from red P or else from white P, which lies higher).", "Our list of phases has no other structure of this formula, so none was compared."], "structure": {"cell": {"a": 4.245, "b": 17.716, "c": 5.446}, "sites": [["Sr", "4d", 0, 0.1213, 0], ["Pt", "2a", 0, 0, 0.488], ["Pt", "2b", 0.5, 0, 0.868], ["Pt", "4d", 0, 0.2007, 0.4999], ["Pt", "4e", 0.5, 0.1094, 0.4955], ["Pt", "4e", 0.5, 0.2487, 0.7529], ["P", "2b", 0.5, 0, 0.2755]], "relaxed_in": "r²SCAN", "before_relaxation": {"source": "a calculated one, made by putting other elements into a structure from the Materials Project or the Crystallography Open Database and relaxing it with the learned potential PET-OMat", "space_group": "Amm2", "cell": {"a": 4.264, "b": 17.903, "c": 5.492}, "sites": [["Sr", "4d", 0, 0.1221, 0], ["Pt", "2a", 0, 0, 0.4928], ["Pt", "2b", 0.5, 0, 0.8683], ["Pt", "4d", 0, 0.2006, 0.4996], ["Pt", "4e", 0.5, 0.1095, 0.4977], ["Pt", "4e", 0.5, 0.2491, 0.751], ["P", "2b", 0.5, 0, 0.2775]]}}, "values": {"formation_energy_eV_per_atom": -0.791, "energy_above_hull_meV_per_atom": 0, "cohesive_energy_eV_per_atom": 5.56, "band_gap_eV": 0.0, "states_at_fermi_level_per_eV_per_atom": 0.4, "unenhanced_sommerfeld_coefficient_mJ_per_K2_per_mol_of_atoms": 0.95, "density_g_per_cm3": 14.33, "volume_Å3_per_atom": 18.62, "magnetic_order": "none", "formation_energy_with_spin_orbit_eV_per_atom": -0.752, "band_gap_with_spin_orbit_eV": 0.0, "states_at_fermi_level_with_spin_orbit_per_eV_per_atom": 0.44, "dimensions_of_bonding": 3, "is_polar": true, "nearest_neighbours_Å": {"Pt–P": 2.22, "Pt–Pt": 2.67, "Sr–Pt": 3.06}, "neighbours": {"Sr": "15 Pt at 3.06 to 3.52 Å and 2 P at 3.37 Å", "Pt1": "2 P at 2.42 Å (123° apart), 6 Pt (4 at 2.88 and 2 at 2.96 Å) and 4 Sr (2 at 3.42 and 2 at 3.52 Å)", "Pt2": "1 P at 2.22 Å, 4 Pt (2 at 2.81 and 2 at 2.96 Å) and 4 Sr at 3.10 Å", "Pt3": "8 Pt (6 at 2.67 and 2 at 3.23 Å) and 3 Sr (1 at 3.06, 1 at 3.07 and 1 at 3.15 Å)", "Pt4": "1 P at 2.28 Å, 7 Pt at 2.67 to 2.88 Å and 4 Sr (2 at 3.44 and 2 at 3.48 Å)", "Pt5": "8 Pt (4 at 2.67, 2 at 2.72 and 2 at 2.84 Å) and 4 Sr (2 at 3.38 and 2 at 3.42 Å) [icosahedron]", "P": "5 Pt (1 at 2.22, 2 at 2.28 and 2 at 2.42 Å) and 4 Sr at 3.37 Å"}, "lowest_mixture_of_other_formulas": [{"formula": "SrPt5", "space_group": "P6/mmm", "share_of_atoms": 0.545, "formation_energy_eV_per_atom": -0.601, "structure_is_from": "the Materials Project"}, {"formula": "SrPt3P", "space_group": "P4/nmm", "share_of_atoms": 0.455, "formation_energy_eV_per_atom": -0.937, "structure_is_from": "our own calculations"}], "energy_above_that_mixture_meV_per_atom": -38}, "notes_on_the_results": {"notes": ["The relaxed crystal is itself among the listed phases, one built by analogy with a form of Ce₂Pt₈P.", "No lower state came from starting with parallel spins."]}, "run_times": {"relaxation_and_ground_state": ["The learned potential PET-MAD, first guess at the structure, which DFT may not use (11 atoms): 12 s on 4 vCPUs (AMD EPYC).", "Our DFT code, r²SCAN single point, 5 runs (11 atoms): from 19 s (168 k-points, light settings) to 46 s (432 k-points) on 4 vCPUs (AMD EPYC), summing to 2.5 min.", "Our DFT code, r²SCAN relaxation (11 atoms, 224 k-points, 5 steps): 17 s on 16 vCPUs (AMD EPYC).", "Our DFT code, r²SCAN single point with band energies (11 atoms, 240 k-points, bands at 182 k-points): 20 s on 16 vCPUs (AMD EPYC).", "Our DFT code, r²SCAN single point with density of states (11 atoms, 96 k-points, 768-point k-mesh for the density of states): 17 s on 16 vCPUs (AMD EPYC).", "Our DFT code, r²SCAN+SOC single point with density of states (11 atoms, 96 k-points, 768-point k-mesh for the density of states): 57 s on 16 vCPUs (AMD EPYC).", "Together these used 40 vCPU-minutes."]}}